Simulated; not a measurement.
{"formula": "Hf2MoAl3", "space_group": "R-3m", "property": "plasma frequency and Fermi velocity", "method": {"name": "r²SCAN", "program": "The DFT code and BoltzTraP2 26.3.1", "known_error": "In our tests on 28 metals, its plasma frequencies missed the measured ones by 13% in the median and were mostly too high, most of all in the magnets Fe and FeSn, at 1.7 and 2.6 times the measured."}, "notes": ["BoltzTraP2 interpolated the bands from 198 irreducible k-points. The sums over the Fermi surface are at 300 K, without spin–orbit coupling. The plasma frequency is Drude's, unscreened. All electrons are taken to have one mean free path λ, which isn't calculated. Correlations that make electrons heavier are left out."], "structure": {"cell": {"a": 5.264, "c": 13.078}, "sites": [["Hf", "6c", 0, 0, 0.3715], ["Mo", "3a", 0, 0, 0], ["Al", "9d", 0.5, 0, 0.5]], "relaxed_in": "r²SCAN", "starting_structure": "a calculated one from the Alexandria database"}, "values": {"plasma_frequency_eV": 3.82, "rms_fermi_velocity_1e5_m_per_s": 4.1, "resistivity_times_mean_free_path_1e-16_ohm_m2": 14.7, "lowest_plasma_frequency_eV": 3.25, "highest_plasma_frequency_eV": 4.75, "resistivity_times_mean_free_path_along_best_axis_1e-16_ohm_m2": 10.3, "resistivity_times_mean_free_path_along_worst_axis_1e-16_ohm_m2": 18.8}, "ground_state": {"method": "r²SCAN", "program": "dft", "energy_above_hull_meV_per_atom": 0, "magnetic_order": "none"}, "notes_on_the_results": {"notes": ["The plasma frequency is 3.25 eV in the ab plane and 4.75 along c, with a root mean square of 3.82. On their own k-mesh, these sums have 0.58 states per eV and atom at the Fermi level.", "The resistivity times λ is 18.8 × 10⁻¹⁶ Ω m² in the ab plane and 10.3 along c, with a harmonic mean of 14.7."]}, "run_times": {"this_property": ["r²SCAN single point with band energies, 3 runs (6 atoms, 432 k-points): from 11 s (bands at 85 k-points) to 27 s (bands at 320 k-points) on 4 vCPUs (AMD EPYC), summing to 57 s.", "BoltzTraP2, band interpolation and Boltzmann transport, 2 runs (6 atoms): 4 s (3 bands, 85 irreducible k-points) and 5 s (4 bands, 198 irreducible k-points) on 4 vCPUs (AMD EPYC).", "Together these used 4.4 vCPU-minutes."]}}